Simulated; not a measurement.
{"formula": "Rb2NiPd3F12", "space_group": "C2", "property": "a calculation that gave no result", "of": {"calculation": "a fit to the energies of spin orders", "settings": {"transition": "Néel"}}, "method": {"name": "a fit to the energies of spin orders, for the crystal as relaxed in r²SCAN+U (U = 2.4 eV on Ni)", "program": "The DFT code for the ground state"}, "notes": ["The remaining notes are on the crystal's structure and ground state.", "r²SCAN+U can choose the wrong magnetic order, or give one to a crystal that really has none."], "caution": "The crystal's structure or ground state is in some doubt; see the notes after the results.", "structure": {"cell": {"a": 12.549, "b": 7.907, "c": 7.262, "beta": 125.13}, "sites": [["Rb", "4c", 0.1323, 0, 0.9107], ["Ni", "2a", 0, 0.5448, 0], ["Pd", "2b", 0, 0.5449, 0.5], ["Pd", "4c", 0.2496, 0.2956, 0.4987], ["F", "4c", 0.0903, 0.5514, 0.8524], ["F", "4c", 0.1157, 0.7383, 0.1855], ["F", "4c", 0.1185, 0.3553, 0.1839], ["F", "4c", 0.1304, 0.7583, 0.5891], ["F", "4c", 0.1331, 0.3356, 0.5931], ["F", "4c", 0.1715, 0.0455, 0.3932]], "relaxed_in": "r²SCAN+U (U = 2.4 eV on Ni)", "starting_structure": "a calculated one from the Alexandria database"}, "ground_state": {"method": "r²SCAN+U", "program": "dft", "energy_above_hull_meV_per_atom": 43, "magnetic_order": "antiferromagnetic", "kind_of_order_is_decided_in_this_method": false}, "notes_on_the_results": {"notes": ["The calculation in r²SCAN+U (U = 2.4 eV on Ni) gave no ordering temperature. The couplings were to be fitted to the energies of collinear orders. 11 runs were made, in cells of up to 36 atoms, of which 5 are left out, for moments that changed their sizes or directions. The k-meshes have 36 points. That leaves too few to fix the couplings, so there are no values. Spins that turn over or change size with their order don't follow a Heisenberg model.", "The remaining notes are on the crystal's structure and ground state.", "The crystal's relaxation began in space group R-3m with 18 atoms in the primitive cell, and didn't keep that symmetry.", "The magnetic order is undecided, since the lowest states are too close to rank with confidence.", "Against the structure on which the magnetic orders were first compared, the lowest one's relaxation strains the crystal by up to 5.0% and shifts atoms by up to 0.33 Å.", "The crystal has moments on Pd, which has no U, and in our tests on such compounds the gap in r²SCAN+U was typically a third of HSE06's."]}, "run_times": {"this_calculation": ["r²SCAN+U single point, 11 runs (36 atoms, 36 k-points, spin-polarised): 16 to 92 s each on 16 vCPUs, summing to 9.7 min."]}}